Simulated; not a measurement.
{"formula": "CsBiNb2O7", "space_group": "Pmc2_1", "property": "dielectric response", "method": {"name": "r²SCAN perturbation theory, at 0 K", "program": "dft", "known_error": "In our tests of r²SCAN on salts of Pb or Bi, without spin–orbit coupling, the static permittivity was typically 17% from the measured one and up to 68% (12 crystals), and no electronic permittivity under 10 was compared with a measurement."}, "notes": ["r²SCAN can greatly overstate the polar distortion of a salt of Pb or Bi, and the frequencies and the static permittivity may then be well off.", "The indices and the reflectance, at normal incidence, hold well below the gap and above the vibrations, and the polarisability is by Clausius and Mossotti's relation. A single permittivity is a mean over directions, and the single index and the reflectance follow from the mean electronic permittivity. The principal indices are listed lowest first, and the birefringence is their spread.", "Tensors have x along a and y in the plane of a and b, and a Born tensor is that of the atom at its site's listed position, with a row for each direction of the field. An element's sites are numbered in the structure's order.", "The listed frequencies are harmonic, at Γ and transverse, with each degenerate set given once. Stability away from Γ wasn't calculated.", "The static permittivity is for a cell that keeps its shape, so it leaves out any part from a piezoelectric strain."], "caution": "Some of these results are doubtful; see the notes after them.", "structure": {"cell": {"a": 11.539, "b": 5.417, "c": 5.495}, "sites": [["Cs", "2a", 0, 0.2426, 0], ["Bi", "2b", 0.5, 0.223, 0.0585], ["Nb", "4c", 0.2932, 0.2543, 0.4933], ["O", "2b", 0.5, 0.1773, 0.4547], ["O", "4c", 0.1409, 0.2752, 0.4968], ["O", "4c", 0.3169, 0.0547, 0.1737], ["O", "4c", 0.3409, 0.4664, 0.7626]], "relaxed_in": "r²SCAN", "starting_structure": "a calculated one from the Materials Project"}, "values": {"static_permittivity": 24.7, "electronic_permittivity": 4.5, "ionic_permittivity": 20.2, "refractive_index": 2.12, "principal_refractive_indices": [2.003, 2.165, 2.189], "birefringence": 0.186, "reflectance_below_the_gap": 0.129, "electronic_polarisability_Å3_per_formula_unit": 22.1, "static_permittivity_tensor": [[13.9, 0, 0], [0, 34.6, 0], [0, 0, 25.5]], "electronic_permittivity_tensor": [[4.01, 0, 0], [0, 4.79, 0], [0, 0, 4.69]], "born_charges_e": [{"site": "Cs", "mean": 1.56, "tensor": [[1.97, 0, 0], [0, 1.38, -0.01], [0, -0.01, 1.33]]}, {"site": "Bi", "mean": 4.15, "tensor": [[3.66, 0, 0], [0, 4.37, -0.3], [0, 0.15, 4.41]]}, {"site": "Nb", "mean": 6.1, "tensor": [[4.54, -0.29, 0.25], [0.11, 7.05, 0.59], [0.02, -0.35, 6.73]]}, {"site": "O1", "mean": -2.52, "tensor": [[-2.01, 0, 0], [0, -2.58, 0.46], [0, 0.98, -2.98]]}, {"site": "O2", "mean": -1.91, "tensor": [[-3.5, 0.16, -0.03], [0.19, -1.13, -0.03], [-0.03, 0.03, -1.11]]}, {"site": "O3", "mean": -2.81, "tensor": [[-1.53, -0.6, 0.18], [-0.49, -3.69, -1.66], [0.23, -1.7, -3.21]]}, {"site": "O4", "mean": -2.97, "tensor": [[-1.31, -0.12, -0.28], [-0.27, -3.82, -1.7], [-0.33, -1.62, -3.79]]}], "infrared_active_frequencies_cm-1": [49, 55, 61, 80, 81, 86, 91, 92, 104, 120, 129, 131, 141, 155, 157, 171, 181, 191, 209, 214, 221, 232, 233, 238, 276, 294, 313, 324, 337, 338, 351, 383, 387, 418, 418, 436, 446, 468, 506, 540, 540, 542, 559, 576, 787, 868, 894, 945], "permittivity_that_each_adds": [0.37, 0.24, 2.18, 0.01, 0.06, 0.02, 1.45, 0.02, 0.37, 0.0, 0.0, 0.14, 0.6, 0.03, 0.0, 2.03, 0.12, 0.97, 1.39, 0.0, 0.0, 0.04, 2.72, 3.5, 0.3, 0.65, 0.15, 0.07, 0.02, 0.05, 0.01, 0.05, 0.29, 0.46, 0.45, 0.0, 0.0, 0.02, 0.01, 0.68, 0.02, 0.06, 0.03, 0.4, 0.0, 0.21, 0.0, 0.0], "other_optical_frequencies_cm-1": [41, 59, 95, 147, 158, 198, 237, 289, 333, 347, 361, 416, 537, 772, 880], "highest_polar_longitudinal_frequency_cm-1": 945}, "ground_state": {"method": "r²SCAN", "program": "dft", "energy_above_hull_meV_per_atom": 0, "magnetic_order": "none"}, "notes_on_the_results": {"notes": ["The k-mesh may be coarse for the vibrations. It wasn't refined further, since a small error in their forces would change the static permittivity by under 4%.", "Of the 20.2 that the ions add to the mean permittivity, 3.50 comes from the vibration at 238 cm⁻¹ (kinetic energy 69% O and 25% Nb), 2.72 from that at 233 cm⁻¹ (79% O and 20% Nb) and 2.18 from that at 61 cm⁻¹ (77% Cs). The lowest vibration that adds 0.1 or more is at 49 cm⁻¹ (77% Cs and 14% Bi), and adds 0.37. The polar vibrations' mean frequency, weighted by what each adds and taken over inverse squares, is 122 cm⁻¹.", "The lowest optical vibration's kinetic energy is 99% Cs, and the highest one's 85% O and 15% Nb.", "The remaining notes are on the crystal's structure and ground state.", "Without spin–orbit coupling, a wide gap in r²SCAN of an oxide of Bi is typically within about 10% of the measured edge of absorption."]}, "run_times": {"this_property": ["r²SCAN DFPT Γ-point phonons, permittivity and Born charges with their ground state (22 atoms, 36 k-points, further k-points of its own for the field's response): 1.7 min on 16 vCPUs (Intel Xeon)."]}}